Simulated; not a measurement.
{"formula": "Sr2La2Mn4O11", "space_group": "I4/mmm", "property": "magnetic ground state among collinear orders", "method": {"name": "r²SCAN+U (U = 1.7 eV on Mn)", "program": "dft", "known_error": "On oxides and halides with a U in our tests, it told rightly whether a magnet has a net moment or is an antiferromagnet in 158 of 184, missed measured ordered moments by 0.3 μB on average, and gave an order to 10 of 11 that really have none. Its competing phases and elements may have used any of our builds. Put on one zero, their energies agreed within 0.13 meV per atom in nine of ten, but about one magnetic run in fifty ended in another state."}, "notes": ["The moments are spins alone, and a site's is that within a sphere whose radius is about 0.4 of its atom's shortest bond.", "A label such as Mn1 counts that element's sites, in the structure's order."], "caution": "Some of these results are doubtful; see the notes after them.", "structure": {"cell": {"a": 5.562, "c": 15.217}, "sites": [["Sr", "4c", 0, 0.5, 0], ["La", "4d", 0, 0.5, 0.25], ["Mn", "4e", 0, 0, 0.1204], ["Mn", "4e", 0, 0, 0.373], ["O", "2a", 0, 0, 0], ["O", "4e", 0, 0, 0.2421], ["O", "16m", 0.2415, 0.2415, 0.3756]], "relaxed_in": "r²SCAN+U (U = 1.7 eV on Mn)", "starting_structure": "a calculated one from the Alexandria database"}, "values": {"magnetic_order": "antiferromagnetic", "kind_of_order_is_decided_in_this_method": true, "net_moment_μB_per_formula_unit": 0.0, "site_moments_μB": {"Mn1": [3.18, -3.18], "Mn2": [3.26, -3.26], "O2": [0.04, -0.04]}, "list_of_orders": [{"order": "the ground state's order (spins opposed in all of the Mn1–Mn1 pairs at 3.69 Å, none of the Mn1–Mn2 pairs at 3.84 Å, all of the Mn2–Mn2 pairs at 3.92 Å and none of the Mn1–Mn2 pairs at 3.93 Å)", "energy_meV_per_magnetic_atom": -21}, {"order": "parallel spins", "energy_meV_per_magnetic_atom": 0}, {"order": "spins opposed in all of the Mn1–Mn1 pairs at 3.69 Å, none of the Mn1–Mn2 pairs at 3.84 Å, all of the Mn2–Mn2 pairs at 3.92 Å and half of the Mn1–Mn2 pairs at 3.93 Å", "energy_meV_per_magnetic_atom": 9.2}, {"order": "spins opposed in all of the Mn1–Mn1 pairs at 3.69 Å, all of the Mn1–Mn2 pairs at 3.84 Å, all of the Mn2–Mn2 pairs at 3.92 Å and all of the Mn1–Mn2 pairs at 3.93 Å", "energy_meV_per_magnetic_atom": 109}]}, "ground_state": {"method": "r²SCAN+U", "program": "dft", "energy_above_hull_meV_per_atom": 46}, "notes_on_the_results": {"notes": ["By their coarse meshes of k-points, the list's energies can be several meV off.", "Spins are opposed in all of the Mn1–Mn1 pairs at 3.66 Å and in none of the Mn1–Mn2 pairs at 3.84 Å. The spins form (001) layers 3.8 Å apart, two up and two down. The pairs that O bridges at over 140° are Mn–O–Mn at 3.66 Å (180°), all opposed; and Mn–O–Mn at 3.84 Å (180°) and 3.93 Å (180°), all parallel.", "This is the lowest state found from 18 collinear starts. The list's distances and energies, per Mn, are from rougher runs with fewer k-points, on the structure relaxed from parallel spins. With the two compared states relaxed and with the full k-points, this state lies 23 meV per Mn below parallel spins. The list leaves out further states, from +21 up.", "The Mn ions lie on a symmetry axis and, by a rough count from the net moment, may have their d level partly filled, and no run started from a Jahn–Teller distortion that alternates from ion to ion. So r²SCAN+U could have missed a gap that needs such a distortion, or an order of the orbitals or charges.", "The electrons with a U may settle in several states, and this is the lowest that a search found in this cell.", "The crystal comes out as a metal with its U, which suits insulators: a U favours moments, and an order of charges or orbitals that would open a gap can be missed."]}}